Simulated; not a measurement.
{"formula": "Sr2Ga2S5", "space_group": "Pbca", "property": "effective masses", "method": {"name": "r²SCAN without spin–orbit coupling or phonons, as the bare bands' conductivity masses, averaged over each edge's carriers at 300 K", "program": "The DFT code and BoltzTraP2 26.3.1", "known_error": "In our tests against HSE06 with spin–orbit coupling, r²SCAN's mean masses were 8% off for the electrons of 12 semiconductors and 13% off for the holes of nine, which were mostly too light."}, "notes": ["A carrier's mass is the harmonic mean over directions.", "The distance to the next band is the least at one k-point, among the states within 0.1 eV of the edge.", "The remaining notes are on the crystal's structure and ground state.", "The gap in r²SCAN is typically 20 to 30% too narrow, by our tests."], "values": {"electron_mass_mₑ": 0.8, "electron_masses_by_direction_mₑ": {"along a": 0.72, "along b": 0.83, "along c": 0.86}, "electron_density_of_states_mass_mₑ": 0.87, "effective_density_of_conduction_states_at_300_K_per_cm3": 2e+19, "conduction_bottom_at": "Γ", "distance_to_the_next_conduction_band_eV": 0.0, "hole_mass_mₑ": 1.2, "hole_masses_by_direction_mₑ": {"along c": 0.58, "along a": 1.6, "along b": 4.9}, "hole_density_of_states_mass_mₑ": 1.5, "effective_density_of_valence_states_at_300_K_per_cm3": 4.8e+19, "valence_top_at": "Γ", "distance_to_the_next_valence_band_eV": 0.0}, "structure": {"cell": {"a": 11.202, "b": 12.569, "c": 12.065}, "sites": [["Sr", "8c", -0.0005, 0.1972, 0.0236], ["Sr", "8c", 0.2478, 0.191, 0.7455], ["Ga", "8c", 0.06, 0.5485, 0.2039], ["Ga", "8c", 0.2245, 0.0273, 0.4633], ["S", "8c", 0.0067, 0.7181, 0.2235], ["S", "8c", 0.0709, 0.5635, 0.8834], ["S", "8c", 0.0964, 0.0243, 0.8788], ["S", "8c", 0.2355, 0.2045, 0.4851], ["S", "8c", 0.2484, 0.0396, 0.1375]], "relaxed_in": "r²SCAN", "starting_structure": "a measured one from the Crystallography Open Database"}, "ground_state": {"method": "r²SCAN", "program": "dft", "energy_above_hull_meV_per_atom": 7, "magnetic_order": "none"}, "run_times": {"this_property": ["r²SCAN single point with band energies, 6 runs (72 atoms, 8 k-points): from 33 s (bands at 12 k-points) to 9.1 min (bands at 320 k-points) on 16 vCPUs (AMD EPYC), summing to 28 min.", "BoltzTraP2, band interpolation and Boltzmann transport (72 atoms, 16 bands, 380 irreducible k-points): 5 s on 4 vCPUs (AMD EPYC).", "Together these used 7.5 vCPU-hours."]}}